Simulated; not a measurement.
{"formula": "C5H8N2O5", "space_group": "P-1", "property": "orbital make-up of the electronic states", "method": {"name": "r²SCAN+rVV10, with Löwdin's projections of the states", "program": "our DFT code", "known_error": "In our tests on 61 crystals, our DFT code and VASP agreed within 0.05 eV on a centre and 1 point on a share nine times in ten, but another choice of orbitals often changes a share by 10 to 60% of itself, and typically moves a centre by 0.1 eV, or by 0.3 for an early metal's d and 0.7 for a metal's p."}, "notes": ["Our DFT code projects the states on free atoms' orbitals, made orthogonal by Löwdin's method, and our own script averages over energy, so counts and shares are approximate.", "A shell's centre is the mean energy of the middle 80% of its filled states, over all its element's atoms, and its marks are the means around their 10% and 90% points. Its count includes its share of the bonds, so a formally empty shell has one too.", "What a shell has below the lowest energy that is counted, as in the 2s bands of N, O and F, is left out, so its count can be short.", "Energies are from the valence-band top, and states are counted down to −12 eV. A shell may have gaps between its marks, so its centre is a mean and needn't be a level. Weight in a distant band can pull a mark far out, and the centre too.", "The shares of the highest filled and the lowest empty state are means over any states that are degenerate with them. Those within 0.3 eV can differ, since a flatter band nearby can outweigh that state.", "The rest of the states lies in shells that aren't named, such as most elements' outer s, or in no orbital, as between the atoms.", "The remaining notes are on the crystal's structure and ground state.", "In a crystal of molecules, the gap in r²SCAN+rVV10 was typically 35 to 45% narrower than by G₀W₀ in our tests."], "values": {"filled_shells": {"C 2p": {"electrons_per_atom": 2.1, "centre_eV": -5.42, "lower_mark_eV": -8.6, "upper_mark_eV": -2.5}, "H 1s": {"electrons_per_atom": 0.5, "centre_eV": -6.38, "lower_mark_eV": -9.8, "upper_mark_eV": -2.8}, "O 2p": {"electrons_per_atom": 4.7, "centre_eV": -3.63, "lower_mark_eV": -8.0, "upper_mark_eV": -0.9}, "N 2p": {"electrons_per_atom": 4.0, "centre_eV": -4.87, "lower_mark_eV": -9.3, "upper_mark_eV": -0.2}}, "shares_within_0.3_eV_of_the_valence_band_top_percent": {"N 2p": 79, "O 2p": 8, "C 2p": 7, "H 1s": 3, "the rest": 2}, "shares_within_0.3_eV_of_the_conduction_band_bottom_percent": {"C 2p": 54, "O 2p": 32, "H 1s": 6, "N 2p": 1, "the rest": 7}, "shares_of_the_highest_filled_state_percent": {"N 2p": 84, "C 2p": 7, "O 2p": 4, "H 1s": 3, "the rest": 2}, "shares_of_the_lowest_empty_state_percent": {"C 2p": 53, "O 2p": 31, "H 1s": 8, "the rest": 7}}, "structure": {"cell": {"a": 6.292, "b": 7.448, "c": 7.753, "alpha": 72.41, "beta": 80.93, "gamma": 76.26}, "sites": [["C", "2i", 0.0631, 0.3199, 0.344], ["C", "2i", 0.1736, 0.6779, 0.586], ["C", "2i", 0.3042, 0.3477, 0.7957], ["C", "2i", 0.3049, 0.7985, 0.8969], ["C", "2i", 0.3233, 0.5575, 0.7366], ["H", "2i", 0.1397, 0.7804, 0.1471], ["H", "2i", 0.2046, 0.823, 0.5373], ["H", "2i", 0.2097, 0.6118, 0.4739], ["H", "2i", 0.2146, 0.5396, 1.0128], ["H", "2i", 0.2409, 0.9918, 0.0428], ["H", "2i", 0.341, 0.1526, 0.313], ["H", "2i", 0.3622, 0.1234, 0.7092], ["H", "2i", 0.4933, 0.5626, 0.6801], ["O", "2i", 0.1337, 0.4678, 0.2724], ["O", "2i", 0.1856, 0.1466, 0.3644], ["O", "2i", 0.2474, 0.2651, 0.9519], ["O", "2i", 0.3586, 0.2675, 0.6614], ["O", "2i", 0.3971, 0.9027, 0.7584], ["N", "2i", 0.2381, 0.854, 0.0496], ["N", "2i", 0.2732, 0.6272, 0.896]], "relaxed_in": "r²SCAN+rVV10", "starting_structure": "a measured one from the Crystallography Open Database"}, "ground_state": {"method": "r²SCAN+rVV10", "program": "our DFT code", "energy_above_hull_meV_per_atom": 107, "magnetic_order": "none"}, "notes_on_the_results": {"notes": ["The remaining notes are on the crystal's structure and ground state.", "Its volume ends 6% smaller than in the measured structure from which it began. The calculation leaves out thermal and zero-point expansion."]}, "run_times": {"this_property": ["Our DFT code, r²SCAN+rVV10 single point with density of states (40 atoms, 4×4×4 k-mesh, 576-point k-mesh for the density of states): 78 s on 16 vCPUs (AMD EPYC)."]}}